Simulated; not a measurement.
{"formula": "AgIrBr6", "space_group": "C2/m", "property": "optical response and colour of a metal", "method": {"name": "r²SCAN+rVV10", "program": "dft", "known_error": "In our tests on 21 metals, its reflectance near 633 nm missed the measured one by 4 percentage points in the median, but by 19 to 28 in copper, TiN and AuAl₂, and in an earlier test by 38 in VN."}, "notes": ["The spectrum is that of independent particles, without local fields or spin–orbit coupling. The free electrons' damping isn't calculated, but taken as 0.1 eV. The transitions between bands are smeared by 0.1 eV, and their lifetimes, which would smooth peaks and dips, are left out.", "A reflectance is a flat surface's at normal incidence, and the colour is that of its mirror reflection in daylight. They and ε are means over polarisations. The film is free-standing and has that mean ε, and the sunlight is AM1.5G. The sphere is far smaller than the wavelength, and a value for a range is a mean over photon energy. The dip is the lowest clear local minimum from 390 to 750 nm, and its place is only rough.", "Local fields would change ε most for light polarised perpendicular to its chains.", "The lowest plasmon is taken as the first energy at which ε₁ rises through zero with an ε₂ under 2, or under 5 if that zero is sharp. The strongest peak of energy loss can lie far higher."], "caution": "The crystal's structure or ground state is in some doubt; see the notes after the results.", "values": {"unscreened_plasma_energy_of_free_electrons_eV": 1.31, "least_unscreened_plasma_energy_over_polarisations_eV": 0.5, "polarisation_of_plasmon_and_onset": "in the direction in which the crystal conducts best", "lowest_plasmon_eV": 1.84, "interband_onset_eV": null, "width_of_clear_window_above_plasmon_eV": 0.27, "reflectance_percent": {"450 nm": 14, "550 nm": 12, "633 nm": 10, "650 nm": 11}, "permittivity_at_633_nm": {"ε1": 2.3, "ε2": 1.3}, "dip_in_reflectance": {"wavelength_nm": 600, "reflectance_percent": 9}, "interband_ε2": {"0.5 eV": 35, "0.75 eV": 5.9, "1 eV": 4.7, "1.25 eV": 4.1, "1.5 eV": 2.7, "2 eV": 1.2, "3 eV": 2.1, "5 eV": 3.2}, "colour_CIELAB": {"L*": 40, "a*": -3, "b*": -8, "C*": 8}, "sunlight_absorbed_by_an_opaque_piece_percent": 73, "daylight_through_a_10_nm_film_percent": 85, "width_of_hyperbolic_range_eV": 0.46, "absorption_of_a_small_sphere_in_water_um2_per_um3": {"400 to 700 nm": 8.5, "700 to 1350 nm": 18}, "mean_interband_ε2_from_800_to_2500_nm": 7.5}, "structure": {"cell": {"a": 8.328, "b": 8.619, "c": 6.879, "beta": 106.56}, "sites": [["Ag", "2a", 0, 0, 0], ["Ir", "2c", 0, 0, 0.5], ["Br", "4i", 0.2795, 0, 0.4469], ["Br", "8j", 0.0933, 0.1974, 0.7737]], "relaxed_in": "r²SCAN+rVV10", "starting_structure": "a calculated one from the Alexandria database"}, "ground_state": {"method": "r²SCAN+rVV10", "program": "dft", "energy_above_hull_meV_per_atom": 69, "magnetic_order": "none"}, "notes_on_the_results": {"notes": ["The free electrons' plasma energy is 1.31 eV (1.9 at 34° from c, 1.2 along b and 0.5 at 50° from a). The plasmon is given for light polarised in the direction in which the crystal conducts best. With the transitions between bands, the lowest plasmon lies at 1.84 eV, where that polarisation's ε₁ rises through zero and ε₂, with the free electrons' part, is 1.0.", "Up to 8 eV, the mean ε₂ of the transitions between bands has local peaks of 3.9 at 3.9 eV and 3.9 at 5.3 eV. For light polarised in the direction in which the crystal conducts best, the ε₂ of the transitions between bands is already over 1 at 0.3 eV, the lowest energy that is looked at, so no onset is given. But it falls under 1 higher up. Counting only energies below 5 eV, it stays there longest from 1.82 eV, and that stretch ends at 2.10 eV. It stays under 1 from the plasmon up to 2.10 eV, which is a clear window of 0.27 eV.", "At 633 nm, depending on the polarisation, the reflectance runs from 3 to 13%, a contrast of 10 points.", "Between 0.5 and 5 eV, a small sphere of it in water absorbs with its most prominent peak at 1.61 eV, where its cross-section for each volume is 27 μm² per μm³ and ε is −2.2 + 2.4i for the polarisation that absorbs most. The sphere's plasmon needs ε₁ near −3.5 and a small ε₂.", "From 0.57 eV to 1.03 eV the crystal is hyperbolic: ε₁ is negative for one polarisation and positive for another, and in both larger in size than ε₂. The loss matters least at 0.84 eV, where ε is −16 + 6.3i at 36° from a and 4.7 + 1.9i at 52° from c. Its lower end is set by the negative ε₁, and just beyond it ε is −45 + 47i at 37° from a. Its upper end is set by the negative ε₁, and just beyond it ε is −7.7 + 7.7i at 34° from a. The next widest such range is from 1.05 to 1.47 eV.", "The remaining notes are on the crystal's structure and ground state.", "In our runs, under 1% of the halogen-rich crystals that began from a measured structure were metals without moments. So the real crystal may distort, split its valences or take moments, and have a gap, though HSE06 seldom opened one in such a metal's own structure.", "Spin–orbit coupling takes the ground state's density of states at the Fermi level from 0.51 to 0.30 per eV per atom. So large a change may come from a sharp peak, and is then unreliable."]}, "run_times": {"this_property": ["r²SCAN+rVV10 single point with independent-particle optics (8 atoms, 270 k-points, 135-point k-mesh for the optics, 110 bands, k·p interpolation between the k-points): 37 s on 16 vCPUs (Intel Xeon)."]}}